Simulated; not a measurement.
{"formula": "Ca2NbO3N", "space_group": "Cmc2_1", "property": "second-order optical susceptibility", "method": {"name": "r²SCAN perturbation theory to third order, for the electrons at low frequency with the ions held", "program": "The DFT code, with our own scripts for the figures over directions", "known_error": "In our tests on 17 crystals with gaps over 1.5 eV in r²SCAN, a main entry was typically 15% from the one measured with infrared light and at worst 3 times it, in NaNO₂, and small entries were far rougher."}, "notes": ["The response has local fields but no excitons, and keeps r²SCAN's own gap, which is about 3.6 eV on its k-mesh, though a mesh can miss the band edges.", "d is half of χ⁽²⁾, in Voigt's notation with x, y and z along a, b and c. Symmetry, and Kleinman's at low frequency, gives the entries that aren't listed, and all change sign in the inverted crystal.", "A powder's d is Kurtz and Perry's root mean square over orientations, which ignores phase matching. The largest d is a size, without its sign.", "Miller's ratio is the powder's d over the cube of the mean linear susceptibility.", "The remaining notes are on the crystal's structure and ground state.", "In a wide-gap oxide of Ti, V, Nb, Ta, Mo or W, the gap in r²SCAN is typically 0 to 15% below the measured edge of absorption, by our tests."], "structure": {"cell": {"a": 11.104, "b": 6.1, "c": 5.836}, "sites": [["Ca", "8b", 0.148, 0.155, 0], ["Nb", "4a", 0, 0.3088, 0.4592], ["O", "4a", 0, 0.08, 0.7026], ["O", "8b", 0.1695, 0.2167, 0.398], ["N", "4a", 0, 0.4299, 0.1207]], "relaxed_in": "r²SCAN", "starting_structure": "a guess, made by putting other elements into another crystal's structure, and relaxing or resizing it with learned potentials"}, "values": {"powder_d_pm_per_V": 9.76, "largest_d_with_pump_and_harmonic_polarised_alike_pm_per_V": 21.4, "light_polarised_for_that_d": "along c", "d_pm_per_V": {"d33": -21.4, "d31": -3.93, "d32": 1.99}, "refractive_indices_for_light_polarised": {"along a": 1.981, "along b": 2.156, "along c": 2.191}, "miller_ratio_pm_per_V": 0.236}, "ground_state": {"method": "r²SCAN", "program": "dft", "energy_above_hull_meV_per_atom": 2, "magnetic_order": "none"}, "run_times": {"this_property": ["r²SCAN DFPT Raman tensors and χ⁽²⁾ with their ground state (14 atoms, 3×3×3 k-mesh, 4×4×4 k-mesh for the density and further k-points of its own for the field's response): 64 s on 16 vCPUs (Intel Xeon)."]}}